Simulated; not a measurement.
{"formula": "Mg3CuGa3", "space_group": "C2/m", "property": "relaxed structure and formation energy", "method": {"name": "r²SCAN", "program": "dft", "known_error": "On alloys and other crystals with few anions or none in our tests, it missed measured formation enthalpies by 0.05 eV per atom and volumes by 1.5% on average. Its competing phases and elements may have used any of our builds. Put on one zero, their energies agreed within 0.13 meV per atom in nine of ten, but about one magnetic run in fifty ended in another state."}, "notes": ["A learned potential took the relaxation's first steps, and DFT finished it. No distortion of lower symmetry was looked for, except any that an order of spins or orbitals brings, so the crystal may be unstable against one.", "The hull is built from a list of measured and predicted phases of these elements, in the same method. Most of those were relaxed by a learned potential and then loosely by DFT, which in a few left the potential's cell as it was.", "In our tests the cohesive energies of 22 transition metals missed by 0.4 eV per atom on average, and a compound carries its elements' errors in proportion.", "The states at the Fermi level are averaged over about 0.1 eV.", "A label such as Mg1 counts that element's sites, in the structure's order.", "The formation energy is relative to hcp Mg, fcc Cu and α-Ga.", "Our list of phases has no other structure of this formula, so none was compared."], "structure": {"cell": {"a": 9.688, "b": 4.141, "c": 13.389, "beta": 108.23}, "sites": [["Mg", "4i", 0.0284, 0, 0.3831], ["Mg", "4i", 0.1032, 0, 0.9196], ["Mg", "4i", 0.2378, 0, 0.2313], ["Cu", "4i", 0.2602, 0, 0.6098], ["Ga", "4i", 0.3596, 0, 0.4559], ["Ga", "4i", 0.386, 0, 0.9225], ["Ga", "4i", 0.4745, 0, 0.7638]], "relaxed_in": "r²SCAN", "before_relaxation": {"source": "a calculated one from the Alexandria database", "space_group": "C2/m", "cell": {"a": 9.814, "b": 4.068, "c": 13.833, "beta": 107.78}, "sites": [["Mg", "4i", 0.0192, 0, 0.3782], ["Mg", "4i", 0.1062, 0, 0.9216], ["Mg", "4i", 0.2376, 0, 0.235], ["Cu", "4i", 0.2681, 0, 0.6179], ["Ga", "4i", 0.357, 0, 0.4615], ["Ga", "4i", 0.3841, 0, 0.9217], ["Ga", "4i", 0.4825, 0, 0.7686]]}}, "values": {"formation_energy_eV_per_atom": -0.166, "energy_above_hull_meV_per_atom": 30, "cohesive_energy_eV_per_atom": 2.67, "band_gap_eV": 0.0, "states_at_fermi_level_per_eV_per_atom": 0.31, "unenhanced_sommerfeld_coefficient_mJ_per_K2_per_mol_of_atoms": 0.73, "density_g_per_cm3": 4.5, "volume_Å3_per_atom": 18.22, "magnetic_order": "none", "dimensions_of_bonding": 3, "is_polar": false, "nearest_neighbours_Å": {"Cu–Ga": 2.4, "Ga–Ga": 2.51, "Mg–Ga": 2.73, "Mg–Cu": 2.83}, "neighbours": {"Mg1": "4 Cu (1 at 2.83, 2 at 2.89 and 1 at 3.16 Å), 7 Ga at 2.85 to 3.05 Å and 2 Mg at 3.29 and 3.34 Å", "Mg2": "7 Ga at 2.73 to 2.96 Å and 2 Mg at 3.29 and 3.36 Å", "Mg3": "6 Ga at 2.77 to 2.93 Å, 2 Cu at 2.96 Å and 2 Mg at 3.29 Å", "Cu": "4 Ga (2 at 2.40, 1 at 2.43 and 1 at 2.53 Å) and 6 Mg at 2.83 to 3.16 Å", "Ga1": "3 Cu (2 at 2.40 and 1 at 2.53 Å), 1 Ga at 2.60 Å and 6 Mg at 2.87 to 3.05 Å", "Ga2": "2 Ga at 2.51 and 2.53 Å and 7 Mg at 2.73 to 2.96 Å", "Ga3": "1 Cu at 2.43 Å, 1 Ga at 2.53 Å and 7 Mg (1 at 2.77, 2 at 2.85 and 4 at 2.93 Å)"}, "shortest_distances_of_other_pairs_Å": {"Cu–Cu": 3.55}, "lowest_mixture_of_other_formulas": [{"formula": "MgGa", "space_group": "Cmcm", "share_of_atoms": 0.571, "formation_energy_eV_per_atom": -0.173, "structure_is_by_analogy": true}, {"formula": "MgCuGa", "space_group": "Cmcm", "share_of_atoms": 0.429, "formation_energy_eV_per_atom": -0.224, "structure_is_from": "our own calculations"}], "energy_above_that_mixture_meV_per_atom": 30}, "notes_on_the_results": {"notes": ["The relaxed crystal is itself among the listed phases, one from Alexandria.", "No moments survive from a start with parallel spins."]}, "run_times": {"relaxation_and_ground_state": ["The learned potential PET-MAD, first guess at the structure, which DFT may not use (14 atoms): 13 s on 4 vCPUs (AMD EPYC).", "r²SCAN single point, 2 runs (14 atoms): 15 s (36 k-points, spin-polarised) and 18 s (144 k-points, light settings) on 4 vCPUs (AMD EPYC).", "r²SCAN single point, 2 runs (14 atoms): 13 s (144 k-points, spin-polarised, light settings) and 18 s (400 k-points) on 16 vCPUs (AMD EPYC).", "r²SCAN relaxation, 2 runs (14 atoms): 14 s (144 k-points, 5 steps) and 29 s (400 k-points, 4 steps) on 16 vCPUs (AMD EPYC).", "r²SCAN single point with band energies (14 atoms, 200 k-points, bands at 253 k-points): 25 s on 16 vCPUs (AMD EPYC).", "Together these used 29 vCPU-minutes."]}}